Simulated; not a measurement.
{"formula": "La2Rh3Sn5", "space_group": "Ibam", "property": "surface energy and work function", "of": {"face": "(0 1 0)", "termination": "Sn, with LaRh at 1.73 Å beneath it as cut"}, "method": {"name": "r²SCAN on a slab", "program": "dft", "known_error": "In our r²SCAN tests on four faces of Fe and Ni, work functions were 0.25 to 1.0 eV too low, and Fe's mean surface energy matched measurement; other magnets' are untested."}, "notes": ["The slab was started in the crystal's magnetic order, and no other was tried at the face.", "The surface stress is rough: in our test on one face of a metal, it went from 0.8 to 1.9 N/m with the mesh and the thickness.", "The cut isn't flat, but goes round some atoms.", "The cut breaks 17.0 La–Sn (3.53 to 3.54 Å), 11.3 Sn–Sn (2.98 Å), 5.7 La–Rh (3.33 Å) and 5.7 Rh–Sn (2.90 Å) bonds per nm², for the two new faces together.", "The slab is bare and stoichiometric. A learned potential (PET-OMat) chose its cut and starting positions, from which r²SCAN relaxed it. A reconstruction may have been missed, and no other thickness was tried.", "The values leave out spin–orbit coupling."], "caution": "The crystal's structure or ground state is in some doubt; see the notes after the results.", "values": {"surface_energy_J_per_m2": 0.97, "work_function_eV": 3.87, "tensile_surface_stress_averaged_over_directions_N_per_m": 1.6, "outer_atoms_move_out_from_slab_middle_A": {"Sn": -0.33}}, "structure": {"cell": {"a": 10.927, "b": 12.909, "c": 6.456}, "sites": [["La", "8j", 0.2295, 0.3579, 0], ["Rh", "4a", 0, 0, 0.25], ["Rh", "8j", 0.1075, 0.6399, 0], ["Sn", "4b", 0.5, 0, 0.25], ["Sn", "8g", 0, 0.225, 0.25], ["Sn", "8j", 0.1642, 0.0891, 0]], "relaxed_in": "r²SCAN", "starting_structure": "a measured one from the Crystallography Open Database", "slab": {"atoms": 80, "thickness_A": 12.9, "surface_cell": {"a": 6.46, "b": 21.85, "gamma": 90.0}}}, "ground_state": {"method": "r²SCAN", "program": "dft", "energy_above_hull_meV_per_atom": 0, "magnetic_order": "antiferromagnetic", "kind_of_order_is_decided_in_this_method": false}, "notes_on_the_results": {"notes": ["The remaining notes are on the crystal's structure and ground state.", "Learned potentials relaxed some other structures of this formula and put them higher, and DFT didn't calculate them, so one may still be lower.", "The magnetic order is undecided, since the lowest states are too close to rank with confidence. DFT often gives a metal weak moments that the real one lacks, so this one's may not be real."]}, "run_times": {"this_property": ["The learned potential PET-OMat, first guess at the structure, which DFT may not use (40 atoms): 12 s on 4 vCPUs (Intel Xeon).", "The learned potential PET-OMat, screening and relaxations of candidate slabs, 3 runs (at most 96 atoms): from 78 s (1 face) to 3.5 min (7 faces) on 16 vCPUs (AMD EPYC), summing to 7.2 min.", "r²SCAN relaxation in a fixed cell, 7 runs (spin-polarised, cell with vacuum): from 5.4 min (80 atoms, 8 k-points, 6 steps) to 16 min (80 atoms, 12 k-points, 8 steps) on 16 vCPUs, summing to 58 min.", "r²SCAN single point, 9 runs: from 3.2 min (40 atoms, 216 k-points, spin-polarised) to 16 min (80 atoms, 30 k-points, spin-polarised, cell with vacuum) on 16 vCPUs, summing to 66 min.", "r²SCAN single point (80 atoms, 120 k-points, spin-polarised): 3.9 min on 32 vCPUs (AMD EPYC).", "Together these used 37 vCPU-hours.", "These runs were for 5 cuts of its faces together."]}}